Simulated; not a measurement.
{"formula": "Nb7B6C3", "space_group": "Cmmm", "property": "surface energy and work function", "of": {"face": "(0 2 1)", "terminations": ["Nb, with Nb at 0.17 Å and C at 0.43 Å beneath it as cut", "Nb, with B at 0.21 Å beneath it as cut"]}, "method": {"name": "r²SCAN on a slab", "program": "dft", "known_error": "In our r²SCAN tests, work functions were 0.2 eV too low on average and up to 0.7 (37 faces of 16 crystals), and five elements' mean surface energies within 21% of measurement; compounds' are untested."}, "notes": ["The surface stress is rough: in our test on one face of a metal, it went from 0.8 to 1.9 N/m with the mesh and the thickness.", "The cut breaks 35.9 Nb–B (2.35 to 2.80 Å), 32.1 Nb–Nb (3.05 to 3.25 Å) and 11.3 Nb–C (2.26 Å) bonds per nm², for the two new faces together.", "The slab's two sides differ, so its energy and stress are their means, and any pair of numbers is in the order of the terminations.", "The slab is bare and stoichiometric. A learned potential (PET-OMat) chose its cut and starting positions, from which r²SCAN relaxed it, with its middle held. A reconstruction may have been missed, and no other thickness was tried."], "values": {"mean_surface_energy_J_per_m2": 3.48, "work_function_eV": [3.85, 4.3], "mean_tensile_surface_stress_averaged_over_directions_N_per_m": 1.9, "outer_atoms_move_out_from_slab_middle_A": [{"Nb": -0.25}, {"Nb": -0.06}]}, "structure": {"cell": {"a": 3.136, "b": 33.155, "c": 3.246}, "sites": [["Nb", "2a", 0, 0, 0], ["Nb", "4i", 0, 0.1306, 0], ["Nb", "4i", 0, 0.2905, 0], ["Nb", "4j", 0, 0.4323, 0.5], ["B", "4j", 0, 0.1817, 0.5], ["B", "4j", 0, 0.2365, 0.5], ["B", "4j", 0, 0.3477, 0.5], ["C", "2c", 0.5, 0, 0.5], ["C", "4i", 0, 0.066, 0]], "relaxed_in": "r²SCAN", "starting_structure": "a measured one from the Crystallography Open Database", "slab": {"atoms": 64, "thickness_A": 12.7, "surface_cell": {"a": 3.14, "b": 16.96, "gamma": 95.3}}}, "ground_state": {"method": "r²SCAN", "program": "dft", "energy_above_hull_meV_per_atom": 0, "magnetic_order": "none"}, "notes_on_the_results": {"notes": ["Another cut of this face gives 3.45 J/m², as the mean of its two sides."]}, "run_times": {"this_property": ["The learned potential PET-OMat, first guess at the structure, which DFT may not use (16 atoms): 9 s on 4 vCPUs (AMD EPYC).", "The learned potential PET-OMat, screening and relaxations of candidate slabs, 4 runs: from 28 s (at most 112 atoms, 1 face) to 95 s (at most 112 atoms, 13 faces) on 16 vCPUs (Intel Xeon), summing to 3.8 min.", "r²SCAN relaxation in a fixed cell, 4 runs (cell with vacuum): from 23 s (16 atoms, 144 k-points, 7 steps) to 3.2 min (64 atoms, 36 k-points, 7 steps) on 16 vCPUs (AMD EPYC), summing to 7.6 min.", "r²SCAN single point, 7 runs: from 19 s (16 atoms, 306 k-points, cell with vacuum) to 3.4 min (64 atoms, 72 k-points, cell with vacuum) on 16 vCPUs (AMD EPYC), summing to 10 min.", "Together these used 5.7 vCPU-hours.", "These runs were for 4 cuts of its faces together."]}}